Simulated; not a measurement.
{"property": "binding energies and charge levels of a defect pair", "host": "monoclinic HfO₂", "formula": "HfO2", "space_group": "P2_1/c", "defect": "Sc on a site of Hf next to Zr on a site of Hf", "symbol": "Sc_Hf–Zr_Hf", "method": "The defects' values and the gaps are calculated by DFT, and not measured. The main ones are the hybrid HSE06's, with PBE0's and r²SCAN's beside them where those were obtained. The program is the DFT code, a plane-wave PAW code, at 420 eV, with one mean-value k-point in each supercell. In every functional the cell is held at r²SCAN's lattice, and the host's sites and the distances between them are r²SCAN's. At each charge r²SCAN relaxed many starts in the small cell (sites, bonds made or broken, spins and random moves), and the best of those in the main cell. HSE06 then relaxed the best few at the charges that might be stable, with further starts where a carrier might settle on one atom. PBE0, whose gap is wider, relaxed HSE06's lowest states again. Charged cells have Kumagai and Oba's correction (Phys. Rev. B 89, 195205), by our own code, with the static permittivity. Band edges are the perfect crystal's in the same functional, a hybrid's from a coarse mesh plus r²SCAN's change to a fine one, and they aren't shifted to the measured gap. As a check of the size, r²SCAN's lowest structures were relaxed again in the large cell. There is no spin–orbit coupling, dispersion term or vibrational energy. Each run's spin is collinear and fixed. Open shells with no net spin were tried only on dangling bonds in a covalent crystal, or where some moments had turned over by themselves. Holes on separate anions were mostly tried only with parallel spins, so their net spin is undecided.", "known_error": "Against 60 measured levels of pairs, most of them in Si and none a deep one in an oxide, this method's HSE06 missed by 0.09 eV on average and by at most 0.42, so close levels or spins may be in the wrong order, and 14 of the 60 came out metastable or at or beyond a band's edge. Against 18 measured binding energies HSE06 missed by 0.21 eV on average and by at most 0.74, nearly always binding too strongly. Other functionals' values weren't checked against measurements. Levels in wide-gap oxides and nitrides are probably less sure, since they move with the share of exact exchange. The large cell moved about 95% of r²SCAN's levels and bindings by 0.09 eV or less, though it tends to move a layered host's further. Searching 61 defects again, with three times the random moves, found a lower state in HSE06 for 5 of them, by 0.2 to 0.5 eV, and at 7 of 183 stable charges.", "definitions": "The two parts are nearest neighbours of their kinds of site, and an interstitial lies beside its partner or on an atom beside it. A binding energy is the separate parts' energy less the pair's, so it's positive where they attract. At a fixed charge the parts share it in the cheapest way that their counted states allow, which may leave a hole (h⁺) or an electron (e⁻) to the crystal. At a given Fermi level each has its own stable charge, and electrons come and go at that level. A neutral defect is the lowest of its neutral state and its charged ones with their carriers given to the crystal, at the band's edge or self-trapped. Each charge has the lowest sites, shape and spin that were found for it, so a level may join states on unlike sites. Levels are thermodynamic. Stable charges, structures and unlabelled values are HSE06's. A level at or just beyond an edge is of a localised state, and may lie inside the real gap, above all where HSE06's is too narrow. Another functional's values are for the same charges, from its own valence band, and may lie outside its own gap. They're left out where no such state was obtained in it, or its lowest isn't counted. A state isn't counted if a carrier has over 30% of its weight spread on the far half of the atoms, so shallow, hydrogen-like levels are missing, and such a donor or acceptor shows as charged across the gap. Nor is one in which the host breaks down at an extreme charge, by joining its anions with more holes than the parts bring or by further atoms leaving their sites, though most that have a milder charge's shape do count, as do most pairs with v_O at +2. Such states weren't searched in full. A state's energy is its cell's less the perfect cell's, with its electrons exchanged at the valence band's top and no reservoir for its atoms. Its nearest atoms are in Å from its middle. An atom's moment is the spin in its share of the cell, which can be a neighbour's dangling bond's. A small v is a vacancy.", "notes_with_values_in_HSE06_unless_they_name_another_method": ["Some of these results are doubtful; see the notes after them."], "band_gap_eV": {"HSE06": 5.69, "PBE0": 6.45, "r2SCAN": 4.59}, "binding_energies": {"at_fixed_charge": [{"reaction": "Sc_Hf(+1) + Zr_Hf(0) → Sc_Hf–Zr_Hf(+1)", "doubt": "Undecided, since in HSE06 it would move by -1.0 eV with the rearranged states that aren't counted.", "binding_eV": {"HSE06": 0.01, "PBE0": 0.01}}, {"reaction": "Sc_Hf(0) + Zr_Hf(0) → Sc_Hf–Zr_Hf(0)", "binding_eV": {"HSE06": 0.0, "PBE0": 0.0}}, {"reaction": "Sc_Hf(-1) + Zr_Hf(0) → Sc_Hf–Zr_Hf(-1)", "binding_eV": {"HSE06": 0.02, "PBE0": 0.02, "r2SCAN": 0.02, "r2SCAN_in_the_large_cell": 0.02}}], "by_fermi_level_in_HSE06": [{"fermi_level": "the host's own trapped hole's", "reaction": "Sc_Hf(+1) + Zr_Hf(0) → Sc_Hf–Zr_Hf(+1)", "doubt": "Undecided, since in HSE06 it would move by -1.1 eV with the rearranged states that aren't counted.", "binding_eV": {"HSE06": 0.01}}, {"fermi_level": "mid-gap", "reaction": "Sc_Hf(-1) + Zr_Hf(0) → Sc_Hf–Zr_Hf(-1)", "binding_eV": {"HSE06": 0.02}}, {"fermi_level": "the conduction band's bottom", "reaction": "Sc_Hf(-1) + Zr_Hf(-1) → Sc_Hf–Zr_Hf(-1) + e⁻", "binding_eV": {"HSE06": -0.09}}], "between_neutral_defects_in_HSE06": {"binding_eV": {"HSE06": 0.0}, "with_their_carriers_in_the_crystal": []}, "further_apart_in_r2SCAN": {"charge": -1, "about": "Some pairings beyond nearest neighbours, on the nearest pair's kinds of site, each relaxed once at its spin, with no search. A negative energy means that it's bound more strongly.", "pairings": [{"sites_apart_Å": 4.54, "energy_above_the_nearest_pair_eV": {"r2SCAN": 0.01}}]}}, "stable_charges_in_HSE06": [1, 0, -1], "charge_transition_levels": [{"transition": "(+1/0)", "above_valence_band_eV": {"HSE06": 0.27, "PBE0": 0.65}, "below_conduction_band_in_HSE06_eV": 5.42}, {"transition": "(0/-1)", "above_valence_band_eV": {"HSE06": 0.54, "PBE0": 0.92}, "below_conduction_band_in_HSE06_eV": 5.15}], "parts_alone": {"Sc_Hf": {"stable_charges_in_HSE06": [1, 0, -1], "charge_transition_levels": [{"transition": "(+1/0)", "above_valence_band_eV": {"HSE06": 0.27, "PBE0": 0.65}, "below_conduction_band_in_HSE06_eV": 5.42}, {"transition": "(0/-1)", "above_valence_band_eV": {"HSE06": 0.56, "PBE0": 0.94}, "below_conduction_band_in_HSE06_eV": 5.13}]}, "Zr_Hf": {"stable_charges_in_HSE06": [0, -1], "charge_transition_levels": [{"transition": "(0/-1)", "above_valence_band_eV": {"HSE06": 5.58, "PBE0": 5.99, "r2SCAN": 4.71}, "below_conduction_band_in_HSE06_eV": 0.11}]}}, "states": [{"method": "HSE06", "charge": 1, "stable_for_fermi_levels_eV": [0.0, 0.27], "net_spin_μB": 2, "structure": "One Sc lies on a 7-fold site of Hf, with 7 O at 2.10 to 2.21 Å. One Zr lies on a 7-fold site of Hf, with 7 O at 2.04 to 2.27 Å. Those two atoms are 3.38 Å apart. Its largest moments, in μB, are 0.82 on O and 0.81 on O.", "energy_eV": {"HSE06": 25124.158}, "of_which_Kumagai_Oba_correction_eV": -0.121, "nearest_atoms": ["Sc 0.12 -1.10 -1.28", "Zr -0.12 1.10 1.28", "O 1.12 -0.29 0.44", "O 1.58 2.23 1.62", "O -1.32 0.08 -0.31", "O -0.39 -2.54 -2.73", "O -0.81 -2.61 -0.10", "O 0.66 0.40 3.15", "O -0.78 2.59 -0.11", "O 1.92 -2.24 -1.00", "O -1.69 -0.02 2.29", "O 1.64 0.24 -2.10", "O -0.81 0.03 -2.94", "O -1.22 2.66 2.51"], "next_state_found": {"method": "HSE06", "higher_by_eV": {"HSE06": 0.09}, "net_spin_μB": 2, "structure": "One Sc lies on a 7-fold site of Hf, with 7 O at 2.04 to 2.33 Å. One Zr lies on a 7-fold site of Hf, with 7 O at 2.01 to 2.24 Å. Those two atoms are 3.42 Å apart. Its largest moments, in μB, are 0.83 on O, 0.73 on O and 0.14 on O."}}, {"method": "HSE06", "charge": 0, "stable_for_fermi_levels_eV": [0.27, 0.54], "net_spin_μB": 1, "structure": "One Sc lies on a 7-fold site of Hf, with 7 O at 2.05 to 2.33 Å. One Zr lies on a 7-fold site of Hf, with 7 O at 2.01 to 2.28 Å. Those two atoms are 3.41 Å apart. Its largest moments, in μB, are 0.82 on O.", "energy_eV": {"HSE06": 25124.428}, "of_which_Kumagai_Oba_correction_eV": 0, "nearest_atoms": ["Sc 0.18 -1.12 -1.27", "Zr -0.18 1.12 1.27", "O 1.00 -0.33 0.55", "O 1.99 -2.07 -1.07", "O 1.53 2.24 1.58", "O -0.44 -2.52 -2.75", "O -0.87 -2.59 -0.11", "O 0.56 0.48 3.18", "O -0.83 2.62 -0.14", "O -1.76 0.02 2.28", "O -1.36 0.10 -0.33", "O 1.48 0.46 -2.04", "O -1.28 2.70 2.49", "O -0.86 0.06 -2.98"], "next_state_found": {"method": "HSE06", "higher_by_eV": {"HSE06": 0.05}, "net_spin_μB": 1, "structure": "One Sc lies on a 7-fold site of Hf, with 7 O at 2.05 to 2.24 Å. One Zr lies on a 7-fold site of Hf, with 7 O at 2.04 to 2.28 Å. Those two atoms are 3.93 Å apart. Its largest moments, in μB, are 0.82 on O."}}, {"method": "HSE06", "charge": -1, "stable_for_fermi_levels_eV": [0.54, 5.69], "net_spin_μB": 0, "structure": "One Sc lies on a 7-fold site of Hf, with 7 O at 2.06 to 2.32 Å. One Zr lies on a 7-fold site of Hf, with 7 O at 2.01 to 2.28 Å. Those two atoms are 3.88 Å apart.", "energy_eV": {"HSE06": 25124.967}, "of_which_Kumagai_Oba_correction_eV": 0.283, "nearest_atoms": ["Sc 1.42 -1.30 -0.23", "Zr -1.42 1.30 0.23", "O 0.27 0.24 0.52", "O -0.28 2.84 -0.49", "O -0.30 -2.38 -0.51", "O -0.71 1.97 2.13", "O 0.69 -0.62 -2.12", "O -2.12 -0.17 -1.19", "O 2.11 -2.77 1.22", "O -3.02 2.43 1.21", "O 3.03 -0.15 -1.21", "O -2.55 -0.25 1.43", "O 2.55 -2.86 -1.42", "O -2.59 2.36 -1.42", "O 2.61 -0.21 1.45"]}, {"method": "HSE06", "charge": -2, "stable_for_fermi_levels_eV": null, "net_spin_μB": 1, "structure": "One Sc lies on a 7-fold site of Hf, with 7 O at 2.06 to 2.33 Å. One Zr lies on a 7-fold site of Hf, with 7 O at 2.11 to 2.30 Å. Those two atoms are 4.06 Å apart. Its largest moments, in μB, are 0.42 on Zr.", "energy_eV": {"HSE06": 25130.717}, "of_which_Kumagai_Oba_correction_eV": 0.727}, {"method": "HSE06", "charge": -3, "stable_for_fermi_levels_eV": null, "net_spin_μB": 0, "structure": "One Sc lies on a 7-fold site of Hf, with 7 O at 2.06 to 2.33 Å. One Zr lies on a 7-fold site of Hf, with 7 O at 2.10 to 2.33 Å. Those two atoms are 4.15 Å apart.", "energy_eV": {"HSE06": 25136.7}, "of_which_Kumagai_Oba_correction_eV": 1.339}, {"method": "HSE06", "charge": -5, "stable_for_fermi_levels_eV": null, "net_spin_μB": 0, "structure": "One Sc lies on a 7-fold site of Hf, with 8 O at 2.02 to 2.76 Å. One Zr lies on a 7-fold site of Hf, with 7 O at 2.13 to 2.50 Å and 1 Hf at 2.76 Å. Those two atoms are 3.79 Å apart. Of the host's other atoms, these have drawn apart: Hf–O from 2.25 to 2.93 Å.", "energy_eV": {"HSE06": 25149.65}, "of_which_Kumagai_Oba_correction_eV": 2.991}], "search": {"charges_tried": [-5, -4, -3, -2, -1, 0, 1, 2], "r2SCAN_relaxations_in_the_small_cell": 354, "r2SCAN_relaxations_in_the_main_cell": 32, "HSE06_relaxations": 26}, "host_crystal": {"lattice": "relaxed in r²SCAN", "primitive_cell_Å": ["5.1140 0.0000 -0.0063", "0.0000 5.1815 0.0000", "-0.8642 0.0000 5.2243"], "atoms_Å": ["Hf 0.8923 0.2168 1.5230", "Hf 3.3574 4.9648 3.6950", "Hf 3.7896 2.8075 1.0828", "Hf 0.4602 2.3740 4.1351", "O -0.1845 3.8465 2.7241", "O 4.4343 1.3350 2.4938", "O 4.0022 1.2557 5.1060", "O 0.2476 3.9258 0.1120", "O 1.6318 0.8613 3.4243", "O 2.6180 4.3202 1.7937", "O 2.1859 3.4521 4.4058", "O 2.0639 1.7294 0.8121"], "static_permittivity_in_r2SCAN_xx_yy_zz": [19.8, 18.3, 15.0], "supercells": {"small": {"atoms": 96, "nearest_image_Å": 10.6}, "main": {"atoms": 144, "nearest_image_Å": 12.4, "matrix": [[-1, 2, -1], [1, 2, 1], [2, -1, -1]], "k_point": [0.23, -0.23, -0.208]}, "large": {"atoms": 288, "nearest_image_Å": 15.9}}}, "notes_on_the_results": {"notes_with_values_in_HSE06_unless_they_name_another_method": ["Sc_Hf(+1) has a state in which atoms of the host have joined or left their sites to take the further holes, which isn't counted. It would lie under the less positive charges for a Fermi level below 0.90 eV. The state that is given lies 0.98 eV above it.", "Sc_Hf(+2) has a state in which atoms of the host have joined or left their sites to take the further holes, which isn't counted. It would lie under the less positive charges for a Fermi level below 0.68 eV.", "In HSE06 the host traps a hole by itself, 0.10 eV from the band's edge, so a further one that a defect holds no more than 0.05 eV deeper isn't counted."]}, "run_times": ["search of many r²SCAN relaxations, four at a time, in the small cell, 10 runs (96 atoms): 1,542 to 3,381 s each on 16 vCPUs (AMD EPYC).", "r²SCAN relaxation, in the main cell, 34 runs: 68 to 1,057 s each on 8 vCPUs (AMD EPYC, Intel Xeon).", "HSE06 band edges, in the primitive cell (12 atoms): 17 s on 32 vCPUs (AMD EPYC).", "r²SCAN band edges, in the primitive cell, 2 runs (12 atoms): 8 to 42 s each on 32 vCPUs (AMD EPYC).", "HSE06 relaxation, in the main cell, 27 runs: 7 to 61 s each on one H100.", "r²SCAN relaxation, in the large cell: 94 s on 32 vCPUs (AMD EPYC).", "r²SCAN relaxation, in the large cell, 3 runs: 7 to 15 s each on one H100.", "PBE0 relaxation, in the main cell, 6 runs: 6 to 22 s each on one H100.", "PBE0 band edges, in the primitive cell (12 atoms): 15 s on 32 vCPUs (AMD EPYC)."]}